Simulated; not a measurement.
{"formula": "CsMnIO6", "space_group": "P312", "property": "electric field gradients and quadrupole couplings", "method": {"name": "r²SCAN", "program": "dft", "known_error": "In our tests on 74 crystals, none a known magnet or with a U, 83 quadrupole couplings lay typically 10% from the measured ones, but small ones can be far off, and in four salts with nearly degenerate d orbitals Fe's Mössbauer splittings were mostly 1.6 to 3 times too large."}, "notes": ["The gradients are for atoms at rest. Vzz is the tensor's principal value of largest size. A coupling is the size of eQVzz/h, for the isotope's tabulated quadrupole moment Q (Stone, IAEA, INDC(NDS)-0833, 2021).", "Spin–orbit coupling is left out, which can move the gradients at and beside I. In our tests it moved some heavy elements' by next to nothing, and Bi's in Bi₂Se₃ by over half.", "The gradients are those of the magnetic state, whose order, uneven filling of the orbitals or slight distortion can give a site a gradient or an asymmetry that the structure's symmetry forbids. Where it makes a site's atoms differ, the largest is given. An NQR line leaves out the hyperfine field of that order, which would split it.", "The remaining notes are on the crystal's structure and ground state.", "r²SCAN can choose the wrong magnetic order, or give one to a crystal that really has none."], "caution": "The crystal's structure or ground state is in some doubt; see the notes after the results.", "values": {"sites": {"Cs": {"Vzz_1e21_V_per_m2": -17.1, "asymmetry": 0.0, "isotope": "133Cs", "quadrupole_coupling_size_MHz": 1.42, "highest_NQR_line_MHz": 0.305}, "Mn": {"Vzz_1e21_V_per_m2": 1.4, "asymmetry": 0.0, "isotope": "55Mn", "quadrupole_coupling_size_MHz": 11.2, "highest_NQR_line_MHz": 3.36}, "I": {"Vzz_1e21_V_per_m2": 2.95, "asymmetry": 0.05, "Vzz_axis": "along c", "isotope": "127I", "quadrupole_coupling_size_MHz": 49.1, "highest_NQR_line_MHz": 14.7}, "O": {"Vzz_1e21_V_per_m2": 12.2, "asymmetry": 0.72, "isotope": "17O", "quadrupole_coupling_size_MHz": 7.58, "highest_NQR_line_MHz": 2.1}}}, "structure": {"cell": {"a": 5.039, "c": 6.857}, "sites": [["Cs", "1a", 0, 0, 0], ["Mn", "1d", "1/3", "2/3", 0.5], ["I", "1f", "2/3", "1/3", 0.5], ["O", "6l", 0.3821, 0.0019, 0.6549]], "relaxed_in": "r²SCAN", "starting_structure": "a calculated one, made by putting other elements into a structure from the Materials Project or the Crystallography Open Database and relaxing it with the learned potential PET-OMat"}, "ground_state": {"method": "r²SCAN", "program": "dft", "energy_above_hull_meV_per_atom": 0, "magnetic_order": "antiferromagnetic"}, "notes_on_the_results": {"notes": ["By Löwdin's projections, I's p orbital along the axis of Vzz holds 0.81 electrons, and the two across it 0.83 each on average. These counts move charge from anions to cations, so they compare only between sites with like neighbours, and to about 0.03 electron. In our tests an imbalance of under 0.2 electron followed the gradient poorly.", "The remaining notes are on the crystal's structure and ground state.", "Without a U, the gap in r²SCAN of a compound with moments on an open d shell can be several times too narrow."]}, "run_times": {"this_property": ["r²SCAN single point with electric field gradients (18 atoms, 162 k-points, spin-polarised): 15 s on 16 vCPUs (AMD EPYC).", "r²SCAN single point (18 atoms, 162 k-points, spin-polarised): 20 s on 16 vCPUs (AMD EPYC).", "Together these used 9.3 vCPU-minutes."]}}